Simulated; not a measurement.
{"step": "Rh(hfac)(CO)2* → Rh(hfac)(CO)* + CO*", "covered_by": "Si*, 16 in the cell, or 10.2 a nm²", "abbreviations": {"hfac": "hexafluoroacetylacetonate, C5HO2F6"}, "face": "Rh(111)", "about": "Part of a network of reactions for the thermal atomic layer deposition of Rh on itself. The slab was cut from the crystal at rev-vdW-DF2's lattice (a = 3.811 Å), and is 6.6 Å thick, with its lowest 50% of atoms held. In rev-vdW-DF2's tests of this slab with Cl, CO and an adatom, a finer k-mesh than the energies' moved an energy of adsorption by up to 0.01 eV (0.6%), a wider cell (where the site was the same) by 0.04 eV (2.1%), and more held layers by 0.06 eV (3.0%), where the percentages are of those energies' mean size. The clean slab has no moment in rev-vdW-DF2, but r²SCAN+rVV10 has a magnetic state that is 3 meV an atom lower, which isn't used.", "method": "Plane-wave PAW DFT in our DFT code. rev-vdW-DF2 made the structures and vibrations, from starts that learned potentials proposed, and r²SCAN+rVV10, optB88-vdW and RPBE are single points on those structures. optB88-vdW is close kin to rev-vdW-DF2, so their agreement shows little. RPBE has no dispersion, so it binds large fragments too weakly, to the slab and to each other. A star marks what is adsorbed. Energies are electronic, with no zero-point energy unless they say so. PET-MAD ran with D3 dispersion. The slab is Rh100, with its lowest 50 atoms held, in a cell of 1.57 nm² by 27.5 Å, with a dipole correction. Its k-mesh is 2×2 shifted for structures and 3×3 for energies, which are extrapolated from a Gaussian smearing of 0.2 eV. Each energy had a search for lower electronic states. rev-vdW-DF2's also tested for a magnet, and the other methods have spin only where it found one. In a bond or a structure the slab's atoms are marked (s) and the layer's (l), and z is from the slab's highest atom under the layer alone. Atoms count as bonded within 1.22 times the sum of their covalent radii plus 0.1 Å, and hollows of different stacking aren't told apart. Wavenumbers are with the slab held still, so by the reduced mass the stretch of a bond to one of its atoms is too low, by up to about half where that atom is much the lighter. The layer is held still too, so the stretch of a heavy atom's bond to one of its light atoms can be several times too low. The layer serves as the surface. Its atoms stay near their places in the lowest arrangement found in which all touch the slab, and none of the slab's moves by over about 1.8 Å. Each energy is taken against that layer alone. Whatever the equation names is added to the whole layer. Whether such a layer would form, or last at a process's temperature, isn't tested here. Each reactant and product is at its lowest found, in a cell of its own with the whole layer.", "the_layer_alone_in_rev-vdW-DF2": {"copies_by_their_bonds": {"Si to 3 Rh": 16}, "contacts_of_bonding_length_between_copies": {"Si–Si": 19}}, "search": "The learned potential PET-MAD began 18 scans and 40 guesses with the bonds half made, and refined the lowest. DFT tried 3 of its lowest paths, and a lower one may exist. Moves between sites are taken to be faster than the step.", "known_errors": ["Against 15 barriers of small molecules on Ru, Rh, Ir and NiAl, derived from measurements (three are those of functionals that match molecular beams, one of them RPBE), the mean absolute error was 0.41 eV (46% of the mean size) in rev-vdW-DF2, 0.50 (55%) in r²SCAN+rVV10, 0.35 (39%) in optB88-vdW and 0.16 (18%) in RPBE. On average rev-vdW-DF2 put the 7 from the gas 0.56 eV (77%) too low, the 5 splittings on the surface 0.29 eV (31%) too low and the 3 recombinations 0.28 eV (22%) too high. In rev-vdW-DF2, 29 differences between them of over 0.2 eV (0.87 on average) were 58% off, and 86% had the right sign. So rev-vdW-DF2 missed our pass mark (0.2 eV and 25%, with differences under 50% off and 85% right in sign). RPBE met it. Trends between faces are barely tested. No measured case had a halogen, a precursor or a large ligand, or was on Mo or a silicide.", "In all 26 whole reactions that were checked against tabulated enthalpies (of metal halides, carbonyls and RuO₄), all four methods put the way from the gaseous precursor to the film too far uphill, by a mean 1.6 to 1.9 eV a molecule (47% to 57% of the mean size). Their spread doesn't show this error, and how it's shared among the steps is unknown.", "That check is of clean faces. Among spectators only two values were checked, water's binding among O on Ru and CO's barrier to burning among O on Rh (with 0.44 of a layer, against the measured 0.5), and the mean absolute error was 0.18 eV (20% of the mean size) in rev-vdW-DF2, 0.33 (37%) in r²SCAN+rVV10, 0.18 (21%) in optB88-vdW and 0.27 (30%) in RPBE. These are too few for a pass.", "A lower arrangement may exist. A fragment that is no step's reactant has seldom had such a start.", "Of 161 random states and tops on covered faces, a search twice as long from another seed found one lower by over 0.1 eV for 29 (18%), by 1.12 eV at most, and only a higher one for 25. It found one for 1 of the 2 that had none.", "In 14 random cases with no spin in the narrower cells, VASP's r²SCAN+rVV10 gave the saddles' heights over their two ends within 0.008 eV of this program's on average (1.0% of their mean size), and 0.04 eV at worst."], "outcome": "The top is a saddle that was converged on DFT's forces, with a negative curvature along its mode. DFT relaxations from its two sides gave the structures before and after it. Those could stop at 0.05 eV/Å, so either may be a shelf and no true minimum.", "top_above_the_reactants_eV": {"covered": {"rev-vdW-DF2": 1.19, "r²SCAN+rVV10": 1.42, "optB88-vdW": 1.24, "RPBE": 0.75, "range": "0.67 eV, 58% of their mean size (0.23 eV without RPBE)"}, "clean": {"rev-vdW-DF2": 0.4, "r²SCAN+rVV10": 0.44, "optB88-vdW": 0.38, "RPBE": 0.27}}, "top_above_the_free_molecule_eV": {"covered": {"rev-vdW-DF2": -1.79, "r²SCAN+rVV10": -2.41, "optB88-vdW": -1.91, "RPBE": -0.32, "range": "2.09 eV, 130% of their mean size (0.62 eV without RPBE)", "signs": "agree"}, "clean": {"rev-vdW-DF2": -2.98, "r²SCAN+rVV10": -3.82, "optB88-vdW": -3.04, "RPBE": -0.14}}, "rise_of_the_top_from_the_clean_face_eV": {"rev-vdW-DF2": 1.19, "r²SCAN+rVV10": 1.41, "optB88-vdW": 1.12, "RPBE": -0.18, "range": "1.59 eV, 163% of their mean size (0.29 eV without RPBE)", "signs": "differ, but only by RPBE's"}, "rates": {"about": "By transition-state theory, at kT/h over the highest in free energy of the top and the two sides, with no tunnelling, diffusion or count of equivalent paths. Where two fragments meet, a constant is per site, and is to be multiplied by both coverages. The adsorbate's atoms vibrate harmonically on a rigid slab, with imaginary modes and those under 50 cm⁻¹ raised to that, which understates the entropy of what is loosely bound. They leave out the layer's own vibrations and the entropy of its arrangements. The products apart have no energy here, so no rise to them is counted.", "°C": [200, 300, 400], "forward": {"rev-vdW-DF2_zero_point_change_to_the_top_eV": -0.06, "rev-vdW-DF2_prefactor_over_the_top_at_300_°C_per_s": "1.1e+14", "log10_rate_constant_per_s": {"rev-vdW-DF2": [2.0, 4.2, 5.7], "r²SCAN+rVV10": [-0.5, 2.1, 4.0], "optB88-vdW": [1.4, 3.7, 5.3], "RPBE": [6.6, 8.0, 9.0], "range": [7.1, 5.9, 5.0], "range_without_RPBE": [2.5, 2.1, 1.7]}}, "from_the_gas": {"about": "Of an ideal gas that is trapped at every collision, and then either leaves or takes this step, on 15 sites a nm².", "collisions_per_site_and_s_at_10_Pa": [4200.0, 3800.0, 3500.0], "log10_chance_per_collision": {"rev-vdW-DF2": [0.0, 0.0, 0.0], "r²SCAN+rVV10": [0.0, 0.0, 0.0], "optB88-vdW": [0.0, 0.0, 0.0], "RPBE": [-1.1, -1.6, -2.0], "range": [1.1, 1.6, 2.0], "range_without_RPBE": [0.0, 0.0, 0.0]}}}, "in_rev-vdW-DF2": {"apart": {"Rh(hfac)(CO)2*": "Rh to 1 Si; O to 1 Si (×2); C to 1 Si"}, "along_the_path": {"before": {"eV_against_the_top_on_the_structures_mesh": -0.87, "parting_Rh1–C2_Å": 1.96, "bonded": "Rh to 3 Si; O to 1 Si"}, "top": {"eV_against_the_top_on_the_structures_mesh": 0.0, "parting_Rh1–C2_Å": 2.54, "bonded": "Rh to 3 Si; C to 1 Si; O to 1 Si"}, "after": {"eV_against_the_top_on_the_structures_mesh": -0.43, "parting_Rh1–C2_Å": 3.41, "bonded": "Rh to 3 Si; C to 2 Si; O to 1 Si"}}, "at_the_top": {"bonds_to_the_slab_Å": {"Rh1–Si(l)": [2.3, 2.36, 2.44], "C2–Si(l)": [2.37], "O11–Si(l)": [1.7]}, "own_bonds_Å": {"C2–O3": 1.16, "Rh1–C4": 1.94, "C4–O5": 1.15, "Rh1–O6": 2.21, "O6–C7": 1.25, "C7–C8": 1.43, "C8–C10": 1.37, "C10–O11": 1.33, "C10–C12": 1.53, "C12–F13": 1.35, "C12–F14": 1.36, "C12–F15": 1.35, "C7–C16": 1.55, "C16–F17": 1.36, "C16–F18": 1.35, "C16–F19": 1.35}, "bader_charge_e": -1.71, "bader_charges_e": {"Rh1": -0.24, "C2": 0.8, "O3": -1.09, "C4": 0.97, "O5": -1.1, "O6": -1.08, "C7": 0.9, "C8": 0.01, "C10": 0.64, "O11": -1.36, "C12": 1.76, "F13": -0.62, "F14": -0.65, "F15": -0.62, "C16": 1.75, "F17": -0.62, "F18": -0.62, "F19": -0.62}, "work_function_eV": {"the_layer_alone": 5.13, "with_it": 5.0}, "wavenumbers_cm-1": "116i 16 28 31 43 49 52 61 63 71 73 91 100 116 121 145 155 185 204 236 251 252 273 295 303 344 357 371 391 406 422 460 482 501 545 590 631 654 707 713 786 837 919 1039 1059 1074 1107 1120 1138 1204 1231 1367 1503 1583 1867 2007 3149", "structure_Å": "Rh1 0.00 0.00 3.46; C2 1.53 -2.02 3.68; O3 1.86 -2.17 4.79; C4 -1.57 0.08 4.59; O5 -2.59 0.11 5.12; O6 1.64 0.97 4.58; C7 1.76 1.91 5.39; C8 2.92 2.74 5.49; H9 3.02 3.36 6.37; C10 3.93 2.79 4.57; O11 3.95 2.13 3.41; C12 5.22 3.53 4.93; F13 6.21 2.63 5.16; F14 5.63 4.34 3.93; F15 5.08 4.28 6.04; C16 0.59 2.19 6.36; F17 -0.42 2.79 5.68; F18 0.95 3.01 7.38; F19 0.12 1.05 6.89; Si(l) -0.06 1.75 1.75; Si(l) 1.43 -0.41 1.62; Si(l) -1.29 -0.72 1.69; Si(l) 2.62 -2.98 1.82; Si(l) 4.00 2.36 1.73"}}, "notes": ["Rh(hfac)(CO)2* is bound differently on the clean face (Rh to 3 Rh; C to 1 Rh (×5); O to 1 Rh), so the two faces' values are of unlike states.", "The two faces' tops are bound in unlike ways, so their difference includes a change of path."], "notes_on_the_results": {"doubts": ["Rh(hfac)(CO)2* moves an atom of the slab or the layer by 1.2 Å, so it doesn't simply lie on the face as that was cut."]}, "run_times": ["a search for a fragment's layers with the learned potential PET-MAD (133 atoms): 6,800 s on 16 vCPUs (Intel Xeon).", "anneals by molecular dynamics, and relaxations with a learned potential, and not DFT (116 atoms): 136 s on one shared H100.", "relaxations with a learned potential, and not DFT (116 atoms): 2 s on one shared H100.", "rev-vdW-DF2 relaxation of a slab in our DFT code, 4 runs (116 atoms): 105 to 143 s each on 16 vCPUs (AMD EPYC, Intel Xeon).", "rev-vdW-DF2 single point on a slab in our DFT code, with a search for lower electronic states, 3 runs (116 atoms): 72 to 1,750 s each on 16 vCPUs (AMD EPYC, Intel Xeon).", "a search for a fragment's poses with the learned potential PET-MAD (135 atoms): 3,705 s on 16 vCPUs (AMD EPYC).", "a search for a step's saddles with the learned potential PET-MAD (135 atoms): 5,431 s on 16 vCPUs (AMD EPYC).", "rev-vdW-DF2 search for a saddle and its ends in our DFT code, with the learned potential PET-MAD choosing the steps (135 atoms): 5,892 s on 16 vCPUs (Intel Xeon).", "r²SCAN+rVV10 single point on a slab in our DFT code, with a search for lower electronic states, 2 runs (116 to 135 atoms): 614 to 1,183 s each on 16 vCPUs (AMD EPYC, Intel Xeon).", "optB88-vdW single point on a slab in our DFT code, with a search for lower electronic states, 2 runs (116 to 135 atoms): 141 to 349 s each on 16 vCPUs (Intel Xeon).", "RPBE single point on a slab in our DFT code, with a search for lower electronic states, 2 runs (116 to 135 atoms): 239 to 378 s each on 16 vCPUs (Intel Xeon).", "a run of our DFT code that needed more memory (135 atoms): 324 s on 16 vCPUs (AMD EPYC).", "rev-vdW-DF2 single point on a slab in our DFT code, with a search for lower electronic states (135 atoms): 698 s on 32 vCPUs (AMD EPYC).", "rev-vdW-DF2 force constants of an adsorbate by finite differences in our DFT code, 4 runs (135 atoms): 1,174 to 2,538 s each on 16 vCPUs (AMD EPYC, Intel Xeon)."]}